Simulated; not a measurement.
{"formula": "Lu2O2(O2)", "space_group": "C2/m", "property": "point defect", "of": {"defect": "C on O's site", "site": ["O", "4i", 0.4042, 0, 0.5478]}, "method": {"name": "DD-RSH-CAM supercell at one k-point, with the atoms held where r²SCAN left them after a search in PBEsol, and corrected for its size", "program": "VASP 6.6.1, with our DFT code for the band gap and the permittivities, and pydefect 0.10.1 for the correction", "known_error": "Four deep acceptors' levels were 0.4 to 1.2 eV deeper than measured."}, "notes": ["Only the nearest neighbours are listed, so longer bonds may be left out.", "The remaining notes are on the crystal's structure and ground state.", "The gap in r²SCAN is typically 20 to 30% too narrow, by our tests."], "caution": "Some of these results are doubtful; see the notes after them.", "structure": {"cell": {"a": 6.762, "b": 3.577, "c": 6.035, "beta": 95.77}, "sites": [["Lu", "4i", 0.1795, 0, 0.2278], ["O", "4i", 0.1454, 0, 0.8535], ["O", "4i", 0.4042, 0, 0.5478]], "relaxed_in": "r²SCAN", "starting_structure": "a calculated one from the Alexandria database"}, "values": {"host_band_gap_eV": 7.54, "stable_charges": [2, 1, -1, -2], "transition_levels": [{"charges": "+2/+1", "above_valence_band_eV": 2.43, "below_conduction_band_eV": 5.1}, {"charges": "+1/-1", "above_valence_band_eV": 2.45, "below_conduction_band_eV": 5.09}, {"charges": "-1/-2", "above_valence_band_eV": 4.36, "below_conduction_band_eV": 3.17}]}, "ground_state": {"method": "r²SCAN", "program": "our DFT code", "energy_above_hull_meV_per_atom": 25, "magnetic_order": "none"}, "notes_on_the_results": {"notes": ["Charges from +2 to −2 were calculated, in a supercell of 72 atoms whose images lie 9.5 Å apart. There, at one mean-value k-point, away from Γ, VASP relaxed 17 defect structures with PBEsol, and then, with r²SCAN, the best at each charge that the defect held. A relaxation stops, often at its first step in the second functional, once it is predicted to gain under 4 meV more in the first or 8 meV in the second, and that gain is counted. One that runs out of steps may have up to 50 meV left. The size correction (after Kumagai and Oba) uses a static permittivity of 10.1 to 11.4 by axis. Of two sites it is on the one that is lowest at a charge of −2, by 5.64 eV in PBEsol. Its other charges were started only there, and on another site its levels may differ.", "VASP then ran DD-RSH-CAM on six of the defect's structures and on the perfect cell, with the atoms held. Those are the states that were stable in r²SCAN or might become so, and the hybrid hasn't tested any other charge. The valence-band top is the perfect cell's highest level, moved by r²SCAN's step from its k-point to the true top, and the gap of 7.5 eV is DD-RSH-CAM's by our DFT code. DD-RSH-CAM's share of exact exchange falls from 100% at short range to 25% at long range, which is the inverse of the crystal's electronic permittivity, and is half way between at 0.3 Å.", "As the Fermi level rises through the gap, the defect's charge goes from +2 to +1, then −1, then −2. (+2/+1) lies 2.43 eV above the valence-band top and 5.10 eV below the conduction-band bottom. (+1/−1) lies 2.45 eV above the valence-band top and 5.09 eV below the conduction-band bottom. It takes more than one electron at once (negative U), and there the charge 0 lies 0.89 eV higher. (−1/−2) lies 4.36 eV above the valence-band top and 3.17 eV below the conduction-band bottom.", "Counting from the valence-band top, the study from r²SCAN's energies, in HSE06's gap of 5.9 eV, has (+2/−1) at 1.45 eV; (−1/−2) at 3.18 eV. That puts (+2/−1) 4.48 eV and (−1/−2) 2.75 eV below HSE06's conduction-band bottom.", "At a charge of −2, it has 2 O at 1.31 Å, where O had 1 O at 1.47 Å, and lies 0.3 Å off the site, and one O atom has moved 1.8 Å towards the defect's site. At a charge of −1, with one unpaired electron and 87% of the atoms' spin on two O, it has 2 O at 1.30 Å, where O had 1 O at 1.47 Å, and lies 0.3 Å off the site, and one O atom has moved 1.8 Å towards the defect's site. At a charge of +1, with one unpaired electron and 58% of the atoms' spin on one C, it has 1 O at 1.24 Å, where O had 1 O at 1.47 Å, and lies 0.3 Å off the site. At a charge of +2, it has 1 O at 1.17 Å, where O had 1 O at 1.47 Å, and lies 0.6 Å off the site.", "At a charge of +2, DD-RSH-CAM leaves a force of 3.1 eV/Å, net of any in the perfect cell, on an atom, so that state might gain up to some tenths of an eV by relaxing.", "In the study in r²SCAN, the last electron at a charge of −2 is bound hardly more deeply, if at all, than one that traps itself in the perfect crystal, which gains 2.67 eV with its self-interaction avoided. So it may belong or pass to the host, and that charge may not be stable. In our tests on nine oxides of Zn, Cd or main-group metals, DD-RSH-CAM's gap was always wider than the measured one, by 0.7 eV on average. So this gap may be too wide, and levels may lie nearer one edge or both than is given."]}, "run_times": {"this_property": ["Our DFT code, r²SCAN DFPT permittivity and Born charges with their ground state (6 atoms, 128 k-points, further k-points of its own for the field's response): 15 s on 4 vCPUs (AMD EPYC).", "Our DFT code, RPA@r²SCAN dielectric matrix at one q-point with its ground state (6 atoms, 9 k-points, 652 empty bands, 150 eV screening cutoff): 6 s on 4 vCPUs (AMD EPYC).", "Our DFT code, DD-RSH-CAM single point (6 atoms, 81 k-points): 20 s on 16 vCPUs (AMD EPYC).", "Our DFT code, DD-RSH-CAM's screened stand-in single point with band energies, 2 runs (6 atoms, 81 k-points): 13 s (bands at 1 k-point) and 52 s (bands at 8 k-points) on 16 vCPUs.", "Our DFT code, r²SCAN single point (6 atoms, 128 k-points): 6 s on 4 vCPUs (AMD EPYC).", "Our DFT code, HSE06 single point with band energies (6 atoms, 81 k-points, bands at 8 k-points): 38 s on 16 vCPUs (Intel Xeon).", "Our DFT code, r²SCAN single point with band energies (6 atoms, 256 k-points, bands at 4 k-points): 7 s on 4 vCPUs (Intel Xeon Platinum 8488C).", "Our DFT code, r²SCAN DFPT Γ-point phonons, permittivity and Born charges with their ground state (6 atoms, 128 k-points, further k-points of its own for the field's response): 11 s on 16 vCPUs (AMD EPYC).", "pydefect, finite-size charge corrections, 34 runs: 2 to 6 s each on 4 vCPUs, summing to 93 s.", "Its runs, timed or not, include those on the perfect crystal, and the semilocal search for the defect's structures."]}}